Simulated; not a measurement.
{"formula": "Eu2AgSi3", "space_group": "Fddd", "property": "plasma frequency and Fermi velocity", "method": {"name": "r²SCAN", "program": "The DFT code and BoltzTraP2 26.3.1", "known_error": "In our tests on 28 metals, its plasma frequencies missed the measured ones by 13% in the median and were mostly too high, most of all in the magnets Fe and FeSn, at 1.7 and 2.6 times the measured."}, "notes": ["BoltzTraP2 interpolated the bands from 3496 irreducible k-points. The sums over the Fermi surface are at 300 K, without spin–orbit coupling. The plasma frequency is Drude's, unscreened. All electrons are taken to have one mean free path λ, which isn't calculated. Correlations that make electrons heavier are left out.", "These are the figures of the magnetic order that is given, and can change much with that order.", "The remaining notes are on the crystal's structure and ground state.", "r²SCAN puts Eu's filled 4f levels too high, which narrows the gap of a compound of divalent Eu or closes it, and its volume can be 5% too small.", "r²SCAN can choose the wrong magnetic order in a metal."], "values": {"plasma_frequency_eV": 1.22, "rms_fermi_velocity_1e5_m_per_s": 1.67, "resistivity_times_mean_free_path_1e-16_ohm_m2": 62.3, "lowest_plasma_frequency_eV": 0.92, "highest_plasma_frequency_eV": 1.4, "resistivity_times_mean_free_path_along_best_axis_1e-16_ohm_m2": 49.5, "resistivity_times_mean_free_path_along_worst_axis_1e-16_ohm_m2": 98.6, "spin_polarisation_of_current_percent": 82}, "structure": {"origin_choice": 2, "cell": {"a": 8.37, "b": 14.508, "c": 17.586}, "sites": [["Eu", "16g", 0.125, 0.125, 0.0006], ["Eu", "16g", 0.125, 0.125, 0.5017], ["Ag", "16f", 0.125, 0.2919, 0.125], ["Si", "16f", 0.125, 0.4631, 0.125], ["Si", "32h", 0.1172, 0.2941, 0.8773]], "relaxed_in": "r²SCAN", "starting_structure": "a measured one from the Crystallography Open Database"}, "ground_state": {"method": "r²SCAN", "program": "dft", "energy_above_hull_meV_per_atom": 0, "magnetic_order": "ferromagnetic"}, "notes_on_the_results": {"notes": ["The plasma frequency is 1.40 eV along b, 1.29 along a and 0.92 along c, with a root mean square of 1.22.", "The resistivity times λ is 49.5 × 10⁻¹⁶ Ω m² along b, 56.1 along a and 98.6 along c, with a harmonic mean of 62.3.", "The mean plasma frequency is 1.16 eV for the majority spin and 0.36 eV for the minority spin, which add in squares. In these sums the two spins have 0.41 and 0.04 states per eV and atom, with root-mean-square velocities of 1.67 and 1.64 × 10⁵ m/s. With one relaxation time, the current's spin polarisation is 82%, in favour of the majority spin."]}, "run_times": {"this_property": ["r²SCAN single point with band energies, 37 runs (24 atoms, 192 k-points, spin-polarised): from 71 s (bands at 37 k-points) to 3.0 min (bands at 160 k-points) on 16 vCPUs (AMD EPYC), summing to 83 min.", "BoltzTraP2, band interpolation and Boltzmann transport, 5 runs (24 atoms, 68 bands): from 7 s (37 irreducible k-points) to 22 s (1,323 irreducible k-points) on 4 vCPUs (AMD EPYC), summing to 58 s.", "BoltzTraP2, band interpolation and Boltzmann transport (24 atoms, 68 bands, 3,496 irreducible k-points): 1.9 min on 32 vCPUs (AMD EPYC).", "Together these used 23 vCPU-hours."]}}